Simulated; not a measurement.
{"formula": "NiRh3Al4", "space_group": "P4/mmm", "property": "plasma frequency and Fermi velocity", "method": {"name": "r²SCAN", "program": "The DFT code and BoltzTraP2 26.3.1", "known_error": "In our tests on 28 metals, its plasma frequencies missed the measured ones by 13% in the median and were mostly too high, most of all in the magnets Fe and FeSn, at 1.7 and 2.6 times the measured."}, "notes": ["BoltzTraP2 interpolated the bands from 3312 irreducible k-points. The sums over the Fermi surface are at 300 K, without spin–orbit coupling. The plasma frequency is Drude's, unscreened. All electrons are taken to have one mean free path λ, which isn't calculated. Correlations that make electrons heavier are left out."], "values": {"plasma_frequency_eV": 4.84, "rms_fermi_velocity_1e5_m_per_s": 5.58, "resistivity_times_mean_free_path_1e-16_ohm_m2": 14.6, "lowest_plasma_frequency_eV": 4.11, "highest_plasma_frequency_eV": 5.17, "resistivity_times_mean_free_path_along_best_axis_1e-16_ohm_m2": 13.4, "resistivity_times_mean_free_path_along_worst_axis_1e-16_ohm_m2": 17.5}, "structure": {"cell": {"a": 2.968, "c": 11.682}, "sites": [["Ni", "1a", 0, 0, 0], ["Rh", "1b", 0, 0, 0.5], ["Rh", "2g", 0, 0, 0.244], ["Al", "2h", 0.5, 0.5, 0.1165], ["Al", "2h", 0.5, 0.5, 0.3717]], "relaxed_in": "r²SCAN", "starting_structure": "a calculated one from the Alexandria database"}, "ground_state": {"method": "r²SCAN", "program": "dft", "energy_above_hull_meV_per_atom": 13, "magnetic_order": "none"}, "notes_on_the_results": {"notes": ["The plasma frequency is 5.17 eV in the ab plane and 4.11 along c, with a root mean square of 4.84. On their own k-mesh, these sums have 0.37 states per eV and atom at the Fermi level.", "The resistivity times λ is 13.4 × 10⁻¹⁶ Ω m² in the ab plane and 17.5 along c, with a harmonic mean of 14.6."]}, "run_times": {"this_property": ["r²SCAN single point with band energies, 2 runs (8 atoms, 484 k-points): 12 s (bands at 84 k-points) and 17 s (bands at 198 k-points) on 4 vCPUs (AMD EPYC).", "r²SCAN single point with band energies, 9 runs (8 atoms, 484 k-points): from 7 s (bands at 320 k-points) to 13 s (bands at 1,224 k-points) on 16 vCPUs (AMD EPYC), summing to 89 s.", "BoltzTraP2, band interpolation and Boltzmann transport, 4 runs (8 atoms): from 8 s (7 bands, 84 irreducible k-points) to 19 s (9 bands, 1,224 irreducible k-points) on 4 vCPUs (Intel Xeon), summing to 60 s.", "BoltzTraP2, band interpolation and Boltzmann transport (8 atoms, 9 bands, 3,312 irreducible k-points): 67 s on 32 vCPUs (AMD EPYC).", "Together these used 65 vCPU-minutes."]}}